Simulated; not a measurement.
{"formula": "Ce3ZnS6", "space_group": "Cmc2_1", "property": "relaxed structure and formation energy", "method": {"name": "r²SCAN", "program": "dft", "known_error": "On compounds other than oxides and halides in our tests, it missed measured formation enthalpies by 0.06 eV per atom and volumes by 1.6% on average. Its competing phases and elements may have used any of our builds. Put on one zero, their energies agreed within 0.13 meV per atom in nine of ten, but about one magnetic run in fifty ended in another state."}, "notes": ["A learned potential took the relaxation's first steps, and DFT finished it. No distortion of lower symmetry was looked for, except any that an order of spins or orbitals brings, so the crystal may be unstable against one.", "The hull is built from a list of measured and predicted phases of these elements, in the same method. Most of those were relaxed by a learned potential and then loosely by DFT, which in a few left the potential's cell as it was.", "A label such as Ce1 counts that element's sites, in the structure's order.", "The formation energy is relative to fcc Ce, hcp Zn and orthorhombic S₈.", "Our list of phases has no other structure of this formula, so none was compared.", "r²SCAN leaves the 4f electron of trivalent Ce at the Fermi level, which can make an insulator a metal. A partly filled 4f shell has several states in r²SCAN, and a calculation can end in one that is up to 0.1 eV per atom above the lowest.", "r²SCAN can give a metal moments that are too large, or that the real one lacks, and can choose the wrong order.", "The moment on Ce is the spin alone, without the orbital moment, which opposes the spin and is usually larger."], "caution": "Some of these results are doubtful; see the notes after them.", "values": {"formation_energy_eV_per_atom": -2.017, "energy_above_hull_meV_per_atom": 31, "cohesive_energy_eV_per_atom": 5.13, "band_gap_eV": 0.0, "states_at_fermi_level_per_eV_per_atom": 1.42, "unenhanced_sommerfeld_coefficient_mJ_per_K2_per_mol_of_atoms": 3.35, "density_g_per_cm3": 4.61, "volume_Å3_per_atom": 24.41, "magnetic_order": "ferromagnetic", "kind_of_order_is_decided_in_this_method": false, "net_moment_μB_per_formula_unit": 2.0, "dimensions_of_bonding": 3, "is_polar": true, "nearest_neighbours_Å": {"Zn–S": 2.32, "Ce–S": 2.78}, "neighbours": {"Ce1": "7 S at 2.82 to 2.94 Å", "Ce2": "7 S at 2.78 to 3.04 Å", "Zn": "4 S (1 at 2.32, 2 at 2.35 and 1 at 2.36 Å) [ZnS₄ tetrahedron, angles 99 to 123°]", "S1 and S4": "1 Zn at 2.32 to 2.35 Å and 3 Ce at 2.82 to 2.94 Å", "S2": "1 Zn at 2.36 Å and 4 Ce (2 at 2.99 and 2 at 3.04 Å)", "S3": "4 Ce (1 at 2.78, 2 at 2.82 and 1 at 2.86 Å)"}, "shortest_distances_of_other_pairs_Å": {"Ce–Zn": 3.65, "Ce–Ce": 4.0}, "lowest_mixture_of_other_formulas": [{"formula": "Ce3S5", "space_group": "Pnma", "share_of_atoms": 0.8, "formation_energy_eV_per_atom": -2.314, "structure_is_by_analogy": true}, {"formula": "ZnS", "space_group": "F-43m", "share_of_atoms": 0.2, "formation_energy_eV_per_atom": -0.982, "structure_is_from": "the Materials Project"}], "energy_above_that_mixture_meV_per_atom": 31}, "structure": {"cell": {"a": 10.953, "b": 13.529, "c": 6.589}, "sites": [["Ce", "4a", 0, 0.1067, 0], ["Ce", "8b", 0.1825, 0.3963, 0.0783], ["Zn", "4a", 0, 0.3032, 0.6196], ["S", "4a", 0, 0.2797, 0.2701], ["S", "4a", 0, 0.4618, 0.7695], ["S", "8b", 0.1604, 0.0253, 0.2891], ["S", "8b", 0.1654, 0.2334, 0.7976]], "relaxed_in": "r²SCAN", "before_relaxation": {"source": "a calculated one from the Alexandria database", "space_group": "Cmc2_1", "cell": {"a": 10.892, "b": 13.51, "c": 6.595}, "sites": [["Ce", "4a", 0, 0.1068, 0], ["Ce", "8b", 0.1815, 0.3972, 0.0795], ["Zn", "4a", 0, 0.3029, 0.6211], ["S", "4a", 0, 0.2794, 0.2693], ["S", "4a", 0, 0.4636, 0.7712], ["S", "8b", 0.161, 0.0246, 0.2896], ["S", "8b", 0.1675, 0.2336, 0.8008]]}}, "notes_on_the_results": {"notes": ["The states at the Fermi level are averaged over about 0.1 eV. Its bands overlap so little that this average may be what gives it most of them, so they and the Sommerfeld coefficient are only rough.", "Another state ties with parallel spins, which are shown by convention.", "Through its 7 S, Ce1 shares edges with 8 Ce and 1 Zn, and corners with 2 Ce and 1 Zn. Through its 7 S, Ce2 shares a face with 1 Ce, edges with 5 Ce and 1 Zn, and corners with 5 Ce and 3 Zn. Through its 4 S, Zn shares edges with 3 Ce, and corners with 7 Ce.", "The relaxed crystal is itself among the listed phases, one from Alexandria.", "The magnetic order is undecided, since the lowest states are too close to rank with confidence.", "Any gap is under 0.05 eV, as the valence and conduction bands touch or nearly do."]}, "run_times": {"relaxation_and_ground_state": ["The learned potential PET-MAD, first guess at the structure, which DFT may not use (20 atoms): 13 s on 4 vCPUs (Intel Xeon).", "r²SCAN single point (20 atoms, 24 k-points, spin-polarised): 15 min on 4 vCPUs (Intel Xeon).", "r²SCAN single point, 4 runs (spin-polarised, light settings): from 7.3 min (20 atoms, 90 k-points) to 45 min (40 atoms, 54 k-points) on 16 vCPUs, summing to 1.8 h.", "r²SCAN relaxation, with its SCF unconverged (20 atoms, 90 k-points, spin-polarised): 2.7 min on 16 vCPUs (AMD EPYC).", "r²SCAN relaxation (20 atoms, 90 k-points, spin-polarised, 8 steps): 31 min on 16 vCPUs (AMD EPYC).", "r²SCAN single point (20 atoms, 90 k-points, light settings): 49 s on 4 vCPUs (Intel Xeon).", "r²SCAN single point, 20 runs (spin-polarised): from 51 s (20 atoms, 90 k-points, light settings) to 7.5 min (20 atoms, 192 k-points) on 16 vCPUs, summing to 41 min.", "r²SCAN single point with band energies, 2 runs (20 atoms, 192 k-points, spin-polarised): 98 s (bands at 15 k-points) and 2.0 min (bands at 88 k-points) on 16 vCPUs (Intel Xeon).", "Together these used 51 vCPU-hours."]}}